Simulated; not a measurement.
{"material": "SrHfO₃/Ba₀.₅Pb₀.₅SnO₃ on LaInO₃(001)", "family": "junctions of perovskite oxides", "design": {"substrate": "LaInO3", "face": "001", "first": "SrHfO3", "second": "Ba0.5Pb0.5SnO3"}, "junction": "SrHfO₃/Ba₀.₅Pb₀.₅SnO₃ on LaInO₃(001)", "structure": "perovskite", "substrate": "LaInO₃", "face": "(001)", "method": {"program": "dft", "version": "0.2.0 for most permittivities and relaxations of superlattices", "settings": "PAW at 520 eV. Each layer is relaxed in r²SCAN as a strained bulk crystal. Its band edges are those of a dielectric-dependent hybrid, which is PBE0 with its share of exact exchange set once to the inverse of the layer's electronic permittivity in r²SCAN. r²SCAN adds the shifts from a finer k-mesh and from spin–orbit coupling. The potentials at the atoms of an r²SCAN superlattice line up the two layers, whose middles are held while the interfaces relax, and the barriers are the mean of its two interfaces'."}, "check_against_measurements": {"summary": "The barrier for holes was compared with five measured junctions (Schafranek et al., 2011; Treske et al., 2015; Baniecki et al., 2017; Kim et al., 2019; Hoffmann et al., 2026), which are too few for a verdict. Two of the five are photoemission values that their authors think 0.3 and 0.4 eV too small, and two more junctions were left out since laboratories disagree. Its mean error was 0.58 eV in a value, more than the measured values' mean size of 0.34 eV, and 0.43 eV in a change between two junctions, which beats predicting no change (0.73 eV) only through one of the five. Two barriers calculated as 1.1 eV were measured as 0.16 and 0.30 eV, and one calculated as −0.54 eV as 0.15 eV. HSE06, which hadn't been chosen beforehand, did better on the same five, with 0.37 eV in a value and 0.16 eV in a change. The barrier for electrons did worse than predicting no change, with a mean error of 1.2 eV on six junctions, whose values were derived from valence offsets and gaps, or from tunnelling fits that their authors call underestimates (Kim et al., 2017 and 2019; Cho et al., 2021). Alloys and the gaps are unchecked.", "properties": {"barrier for holes": {"bar": "missed, with too few cases, an error in a change of 0.43 eV, against a bar of 0.35 and 0.73 for predicting no change, and an error in a value of 0.58 eV, against a bar of 0.17", "least_change_taken_as_resolved": "0.75 eV"}}, "failed": {"barrier for electrons": "an error in a change of 0.83 eV, against a bar of 0.13 and 0.27 for predicting no change"}}, "warnings": "An alloy is one small ordered cell, the interfaces are undoped, and the atoms don't vibrate. Whether a layer could be grown, or would relax its strain, separate or take another structure, is untested. Each bulk layer keeps a centre of inversion, so a ferroelectric is calculated unpolarised. The superlattice's free planes can polarise. In five junctions with a titanate, barring their moves in the plane changed the r²SCAN line-up by up to 0.05 eV. Relaxed in the DFT code's r²SCAN, eleven alloys' lattice constants lay from 0.1% below to 0.8% above the interpolated ones, so an alloy's strains can be out by that much. Two B cations in equal amounts are in rock-salt order, whose gap may be far from a random alloy's. The layers share an AO plane at one interface and a BO₂ plane at the other, and the barriers are the mean of the two. Those planes leave no charge even where the cations' valences differ, so any electron gas is left out.", "definitions": "The barrier for electrons is the second layer's conduction edge less the first's, and that for holes is the first's valence edge less the second's. Of the four methods, the last is the result, and the only one that the check against measurements speaks of. The substrate only sets the lattice in the plane. Strain is positive under tension, against a lattice that in an alloy is interpolated linearly between calculated ones.", "barriers_from_the_first_layer_into_the_second_eV": {"r²SCAN": {"electrons": -2.781, "holes": -0.079}, "HSE06": {"electrons": -3.009, "holes": -0.137}, "dielectric-dependent hybrid": {"electrons": -3.167, "holes": -0.378}, "that hybrid with spin–orbit coupling": {"electrons": -3.107, "holes": -0.307}}, "calculated_alignment": "straddling (type I)", "layers": [{"material": "SrHfO₃", "is_an_ordered_model_of_an_alloy": false, "strains_along_the_cell_vectors_in_the_plane_percent": [1.02, 1.02], "principal_strains_in_the_plane_percent": [1.02, 1.02], "strain_along_the_growth_percent": -0.7, "mean_bonds_A": {"Hf–O": 2.09}, "mean_B_O_B_angles_degrees": {"in the plane": 159.4, "across the plane": 156.2}, "electronic_permittivity_r2scan": 4.08, "share_of_exact_exchange": 0.245, "orbitals_of_the_edges_r2scan": {"valence": {"O 2p": 0.981, "Hf 5p": 0.008, "Hf 4f": 0.009}, "conduction": {"O 2p": 0.017, "Hf 5d": 0.964, "Sr 5s": 0.013}}, "gap_eV": {"r²SCAN": 4.754, "HSE06": 5.804, "dielectric-dependent hybrid": 6.518, "that hybrid with spin–orbit coupling": 6.386}, "structure_before_relaxing_A": {"symbols": ["O", "O", "O", "O", "O", "O", "O", "O", "O", "O", "O", "O", "Hf", "Hf", "Hf", "Hf", "Sr", "Sr", "Sr", "Sr"], "cell": [[5.839, 0.0, 0.0], [0.0, 5.839, 0.0], [0.0, 0.0, 8.124343]], "positions": [[1.313775, 1.605725, -0.203112], [4.233275, 1.313775, 0.203112], [1.605725, 4.525225, -0.203112], [4.525225, 4.233275, 0.203112], [0.291944, 0.0, 2.031086], [2.627556, 2.9195, 2.031086], [1.313775, 1.605725, 4.265284], [4.233275, 1.313775, 3.859059], [1.605725, 4.525225, 4.265284], [4.525225, 4.233275, 3.859059], [-0.291944, 0.0, 6.093257], [3.211444, 2.9195, 6.093257], [0.0, 0.0, 0.0], [2.9195, 2.9195, 0.0], [0.0, 0.0, 4.062172], [2.9195, 2.9195, 4.062172], [2.9195, 0.0, 2.031086], [0.0, 2.9195, 2.031086], [2.9195, 0.0, 6.093257], [0.0, 2.9195, 6.093257]]}, "structure_after_relaxing_A": {"symbols": ["O", "O", "O", "O", "O", "O", "O", "O", "O", "O", "O", "O", "Hf", "Hf", "Hf", "Hf", "Sr", "Sr", "Sr", "Sr"], "cell": [[5.839, 0.0, 0.0], [0.0, 5.839, 0.0], [0.0, 0.0, 8.116554]], "positions": [[1.303327, 1.617306, 7.813027], [4.222827, 1.302194, 0.303527], [1.616173, 4.536806, 7.813027], [4.535673, 4.221694, 0.303527], [0.419897, 0.085104, 2.029138], [2.499603, 3.004604, 2.029138], [1.303327, 1.617306, 4.361804], [4.222827, 1.302194, 3.75475], [1.616173, 4.536806, 4.361804], [4.535673, 4.221694, 3.75475], [5.419103, -0.085104, 6.087415], [3.339397, 2.834396, 6.087415], [0.0, -0.0, 0.0], [2.9195, 2.9195, 0.0], [-0.0, -0.0, 4.058277], [2.9195, 2.9195, 4.058277], [2.952037, -0.139481, 2.029138], [-0.032537, 2.780019, 2.029138], [2.886963, 0.139481, 6.087415], [0.032537, 3.058981, 6.087415]]}}, {"material": "Ba₀.₅Pb₀.₅SnO₃", "is_an_ordered_model_of_an_alloy": true, "strains_along_the_cell_vectors_in_the_plane_percent": [0.66, 0.66], "principal_strains_in_the_plane_percent": [0.66, 0.66], "strain_along_the_growth_percent": -0.16, "mean_bonds_A": {"Sn–O": 2.069}, "mean_B_O_B_angles_degrees": {"in the plane": 171.3, "across the plane": 165.2}, "electronic_permittivity_r2scan": 4.89, "share_of_exact_exchange": 0.205, "orbitals_of_the_edges_r2scan": {"valence": {"O 2p": 0.847, "Pb 6s": 0.14}, "conduction": {"O 2s": 0.172, "O 2p": 0.172, "Sn 5s": 0.615, "Ba 6s": 0.011, "Pb 6s": 0.026}}, "gap_eV": {"r²SCAN": 1.894, "HSE06": 2.658, "dielectric-dependent hybrid": 2.974, "that hybrid with spin–orbit coupling": 2.972}, "structure_before_relaxing_A": {"symbols": ["O", "O", "O", "O", "O", "O", "O", "O", "O", "O", "O", "O", "Sn", "Sn", "Sn", "Sn", "Ba", "Pb", "Ba", "Pb"], "cell": [[5.839, 0.0, 0.0], [0.0, 5.839, 0.0], [0.0, 0.0, 8.170927]], "positions": [[1.313775, 1.605725, -0.204294], [4.233275, 1.313775, 0.204294], [1.605725, 4.525225, -0.204294], [4.525225, 4.233275, 0.204294], [0.29192, 0.0, 2.042732], [2.62758, 2.9195, 2.042732], [1.313775, 1.605725, 4.289758], [4.233275, 1.313775, 3.881169], [1.605725, 4.525225, 4.289758], [4.525225, 4.233275, 3.881169], [-0.29192, 0.0, 6.128195], [3.21142, 2.9195, 6.128195], [0.0, 0.0, 0.0], [2.9195, 2.9195, 0.0], [0.0, 0.0, 4.085464], [2.9195, 2.9195, 4.085464], [2.9195, 0.0, 2.042732], [0.0, 2.9195, 2.042732], [2.9195, 0.0, 6.128195], [0.0, 2.9195, 6.128195]]}, "structure_after_relaxing_A": {"symbols": ["O", "O", "O", "O", "O", "O", "O", "O", "O", "O", "O", "O", "Sn", "Sn", "Sn", "Sn", "Ba", "Pb", "Ba", "Pb"], "cell": [[5.839, 0.0, 0.0], [0.0, 5.839, 0.0], [0.0, 0.0, 8.189618]], "positions": [[1.376588, 1.542894, 8.024094], [4.299436, 1.379946, 0.005056], [1.539564, 4.459054, 8.184562], [4.462412, 4.296106, 0.165524], [0.122454, 0.234743, 2.047404], [2.679305, 2.803163, 2.047404], [1.376588, 1.542894, 4.260333], [4.299436, 1.379946, 4.089753], [1.539564, 4.459054, 4.099865], [4.462412, 4.296106, 3.929285], [5.716546, -0.234743, 6.142213], [3.159695, 3.035837, 6.142213], [0.0, -0.0, 0.0], [2.9195, 2.9195, 0.0], [0.0, -0.0, 4.094809], [2.9195, 2.9195, 4.094809], [2.946855, -0.028517, 2.047404], [0.135464, 2.778424, 2.047404], [2.892145, 0.028517, 6.142213], [-0.135464, 3.060576, 6.142213]]}}], "superlattice": {"thicknesses_A": {"Ba₀.₅Pb₀.₅SnO₃": 22.5, "SrHfO₃": 26.4}, "atoms_held": [1, 3, 6, 8, 11, 14, 17, 20, 23, 26, 29, 31, 34, 36, 39, 42, 45, 48, 51, 53, 56, 59, 63, 66, 70, 73, 76, 79, 82, 85, 89, 92, 95, 98, 102, 105, 108, 111, 115, 118], "structure_before_relaxing_A": {"symbols": ["O", "O", "O", "O", "O", "O", "O", "O", "O", "O", "O", "O", "O", "O", "O", "O", "O", "O", "O", "O", "O", "O", "O", "O", "O", "O", "O", "O", "O", "O", "O", "O", "O", "Sn", "Sn", "Sn", "Sn", "Sn", "Sn", "Sn", "Sn", "Sn", "Sn", "Sn", "Ba", "Ba", "Ba", "Pb", "Pb", "Pb", "Ba", "Ba", "Pb", "Pb", "Pb", "O", "O", "O", "O", "O", "O", "O", "O", "O", "O", "O", "O", "O", "O", "O", "O", "O", "O", "O", "O", "O", "O", "O", "O", "O", "O", "O", "O", "O", "O", "O", "O", "O", "O", "O", "O", "O", "O", "O", "Hf", "Hf", "Hf", "Hf", "Hf", "Hf", "Hf", "Hf", "Hf", "Hf", "Hf", "Hf", "Hf", "Sr", "Sr", "Sr", "Sr", "Sr", "Sr", "Sr", "Sr", "Sr", "Sr", "Sr", "Sr", "Sr"], "cell": [[5.839, 0.0, 0.0], [0.0, 5.839, 0.0], [0.0, 0.0, 48.90025]], "positions": [[1.376588, 1.542894, 48.734726], [1.376588, 1.542894, 8.024094], [1.376588, 1.542894, 16.213712], [4.299436, 1.379946, 8.194674], [4.299436, 1.379946, 16.384292], [1.539564, 4.459054, 48.895194], [1.539564, 4.459054, 8.184562], [1.539564, 4.459054, 16.37418], [4.462412, 4.296106, 8.355142], [4.462412, 4.296106, 16.54476], [0.122454, 0.234743, 2.047404], [0.122454, 0.234743, 10.237022], [0.122454, 0.234743, 18.42664], [2.679305, 2.803163, 2.047404], [2.679305, 2.803163, 10.237022], [2.679305, 2.803163, 18.42664], [1.376588, 1.542894, 4.260333], [1.376588, 1.542894, 12.449951], [1.376588, 1.542894, 20.639569], [4.299436, 1.379946, 4.089753], [4.299436, 1.379946, 12.279371], [4.299436, 1.379946, 20.468989], [1.539564, 4.459054, 4.099865], [1.539564, 4.459054, 12.289483], [1.539564, 4.459054, 20.479101], [4.462412, 4.296106, 3.929285], [4.462412, 4.296106, 12.118903], [4.462412, 4.296106, 20.308521], [5.716546, 5.604257, 6.142213], [5.716546, 5.604257, 14.331831], [3.159695, 3.035837, 6.142213], [3.159695, 3.035837, 14.331831], [3.159695, 3.035837, 22.521449], [0.0, 0.0, 0.0], [0.0, 0.0, 8.189618], [0.0, 0.0, 16.379236], [2.9195, 2.9195, 8.189618], [2.9195, 2.9195, 16.379236], [0.0, 0.0, 4.094809], [0.0, 0.0, 12.284427], [0.0, 0.0, 20.474045], [2.9195, 2.9195, 4.094809], [2.9195, 2.9195, 12.284427], [2.9195, 2.9195, 20.474045], [2.946855, 5.810483, 2.047404], [2.946855, 5.810483, 10.237022], [2.946855, 5.810483, 18.42664], [0.135464, 2.778424, 2.047404], [0.135464, 2.778424, 10.237022], [0.135464, 2.778424, 18.42664], [2.892145, 0.028517, 6.142213], [2.892145, 0.028517, 14.331831], [5.703536, 3.060576, 6.142213], [5.703536, 3.060576, 14.331831], [5.703536, 3.060576, 22.521449], [1.303327, 1.617306, 24.247061], [1.303327, 1.617306, 32.363615], [1.303327, 1.617306, 40.480169], [4.222827, 1.302194, 24.854115], [4.222827, 1.302194, 32.970669], [4.222827, 1.302194, 41.087223], [4.222827, 1.302194, 0.303527], [1.616173, 4.536806, 24.247061], [1.616173, 4.536806, 32.363615], [1.616173, 4.536806, 40.480169], [4.535673, 4.221694, 24.854115], [4.535673, 4.221694, 32.970669], [4.535673, 4.221694, 41.087223], [4.535673, 4.221694, 0.303527], [0.419897, 0.085104, 26.579726], [0.419897, 0.085104, 34.69628], [0.419897, 0.085104, 42.812834], [2.499603, 3.004604, 26.579726], [2.499603, 3.004604, 34.69628], [2.499603, 3.004604, 42.812834], [1.303327, 1.617306, 28.912392], [1.303327, 1.617306, 37.028946], [1.303327, 1.617306, 45.1455], [4.222827, 1.302194, 28.305338], [4.222827, 1.302194, 36.421892], [4.222827, 1.302194, 44.538446], [1.616173, 4.536806, 28.912392], [1.616173, 4.536806, 37.028946], [1.616173, 4.536806, 45.1455], [4.535673, 4.221694, 28.305338], [4.535673, 4.221694, 36.421892], [4.535673, 4.221694, 44.538446], [5.419103, 5.753896, 22.521449], [5.419103, 5.753896, 30.638003], [5.419103, 5.753896, 38.754557], [5.419103, 5.753896, 46.871111], [3.339397, 2.834396, 30.638003], [3.339397, 2.834396, 38.754557], [3.339397, 2.834396, 46.871111], [0.0, 0.0, 24.550588], [0.0, 0.0, 32.667142], [0.0, 0.0, 40.783696], [2.9195, 2.9195, 24.550588], [2.9195, 2.9195, 32.667142], [2.9195, 2.9195, 40.783696], [2.9195, 2.9195, 0.0], [0.0, 0.0, 28.608865], [0.0, 0.0, 36.725419], [0.0, 0.0, 44.841973], [2.9195, 2.9195, 28.608865], [2.9195, 2.9195, 36.725419], [2.9195, 2.9195, 44.841973], [2.952037, 5.699519, 26.579726], [2.952037, 5.699519, 34.69628], [2.952037, 5.699519, 42.812834], [5.806463, 2.780019, 26.579726], [5.806463, 2.780019, 34.69628], [5.806463, 2.780019, 42.812834], [2.886963, 0.139481, 22.521449], [2.886963, 0.139481, 30.638003], [2.886963, 0.139481, 38.754557], [2.886963, 0.139481, 46.871111], [0.032537, 3.058981, 30.638003], [0.032537, 3.058981, 38.754557], [0.032537, 3.058981, 46.871111]]}, "structure_after_relaxing_A": {"symbols": ["O", "O", "O", "O", "O", "O", "O", "O", "O", "O", "O", "O", "O", "O", "O", "O", "O", "O", "O", "O", "O", "O", "O", "O", "O", "O", "O", "O", "O", "O", "O", "O", "O", "Sn", "Sn", "Sn", "Sn", "Sn", "Sn", "Sn", "Sn", "Sn", "Sn", "Sn", "Ba", "Ba", "Ba", "Pb", "Pb", "Pb", "Ba", "Ba", "Pb", "Pb", "Pb", "O", "O", "O", "O", "O", "O", "O", "O", "O", "O", "O", "O", "O", "O", "O", "O", "O", "O", "O", "O", "O", "O", "O", "O", "O", "O", "O", "O", "O", "O", "O", "O", "O", "O", "O", "O", "O", "O", "O", "Hf", "Hf", "Hf", "Hf", "Hf", "Hf", "Hf", "Hf", "Hf", "Hf", "Hf", "Hf", "Hf", "Sr", "Sr", "Sr", "Sr", "Sr", "Sr", "Sr", "Sr", "Sr", "Sr", "Sr", "Sr", "Sr"], "cell": [[5.839, 0.0, 0.0], [0.0, 5.839, 0.0], [0.0, 0.0, 48.90025]], "positions": [[1.387005, 1.518419, 48.621682], [1.376588, 1.542894, 8.024094], [1.400726, 1.516889, 16.193648], [4.299436, 1.379946, 8.194674], [4.349861, 1.437207, 16.472693], [1.557135, 4.482737, 48.667217], [1.539564, 4.459054, 8.184562], [1.529449, 4.45595, 16.307808], [4.462412, 4.296106, 8.355142], [4.429829, 4.328401, 16.545832], [0.186619, -0.147169, 2.047906], [0.122454, 0.234743, 10.237022], [0.196687, 0.199598, 18.427934], [2.752065, 2.900139, 2.065284], [2.679305, 2.803163, 10.237022], [2.645159, 2.857331, 18.437219], [1.48685, 1.417791, 4.281746], [1.376588, 1.542894, 12.449951], [1.535068, 1.398377, 20.734327], [4.350678, 1.422127, 4.038593], [4.299436, 1.379946, 12.279371], [4.503599, 1.586355, 20.248942], [1.442072, 4.364623, 4.202849], [1.539564, 4.459054, 12.289483], [1.448786, 4.372114, 20.683742], [4.426983, 4.324199, 3.909481], [4.462412, 4.296106, 12.118903], [4.266014, 4.513843, 20.321269], [5.681813, 5.606836, 6.1474], [5.716546, 5.604257, 14.331831], [3.177849, 3.026957, 6.140326], [3.159695, 3.035837, 14.331831], [3.222845, 2.869898, 22.491562], [-0.008539, 0.025298, -0.029903], [0.0, 0.0, 8.189618], [0.006723, -0.013556, 16.380334], [2.9195, 2.9195, 8.189618], [2.891956, 2.932384, 16.388764], [0.008864, 0.039943, 4.101677], [0.0, 0.0, 12.284427], [-0.00439, -0.035359, 20.484119], [2.881192, 2.907282, 4.098039], [2.9195, 2.9195, 12.284427], [2.942817, 2.934904, 20.480554], [2.919822, 5.848708, 2.051493], [2.946855, 5.810483, 10.237022], [2.91982, 5.834858, 18.430795], [-0.108267, 3.189724, 2.108978], [0.135464, 2.778424, 10.237022], [-0.011948, 2.706541, 18.389032], [2.90304, 0.019544, 6.151363], [2.892145, 0.028517, 14.331831], [5.715549, 3.092185, 6.146755], [5.703536, 3.060576, 14.331831], [5.892511, 2.698073, 22.4362], [1.289986, 1.635472, 24.304399], [1.303327, 1.617306, 32.363615], [1.30119, 1.618006, 40.474034], [4.226074, 1.298814, 24.818257], [4.222827, 1.302194, 32.970669], [4.219184, 1.300747, 41.084263], [4.269914, 1.33553, 0.101435], [1.68185, 4.594848, 24.312575], [1.616173, 4.536806, 32.363615], [1.615415, 4.538711, 40.487591], [4.53115, 4.235653, 24.835778], [4.535673, 4.221694, 32.970669], [4.535063, 4.221535, 41.089369], [4.515197, 4.252767, 0.219221], [0.401854, 0.088768, 26.568487], [0.419897, 0.085104, 34.69628], [0.409038, 0.106768, 42.812927], [2.519696, 2.990283, 26.569153], [2.499603, 3.004604, 34.69628], [2.499979, 2.990649, 42.80809], [1.301758, 1.613461, 28.89999], [1.303327, 1.617306, 37.028946], [1.2814, 1.635744, 45.148158], [4.219602, 1.287828, 28.307334], [4.222827, 1.302194, 36.421892], [4.20239, 1.290002, 44.583496], [1.624081, 4.535081, 28.897977], [1.616173, 4.536806, 37.028946], [1.632066, 4.559806, 45.095062], [4.548267, 4.204915, 28.300724], [4.535673, 4.221694, 36.421892], [4.540019, 4.214692, 44.538987], [5.507808, 5.986034, 22.490649], [5.423092, 5.749527, 30.634582], [5.419103, 5.753896, 38.754557], [5.468675, 5.718358, 46.86626], [3.33695, 2.832214, 30.634875], [3.339397, 2.834396, 38.754557], [3.275306, 2.922661, 46.8685], [0.020203, -0.056674, 24.552209], [0.0, 0.0, 32.667142], [-0.002618, 0.001657, 40.781811], [2.925778, 2.898825, 24.543575], [2.9195, 2.9195, 32.667142], [2.918725, 2.917908, 40.781204], [2.91571, 2.914968, -0.013288], [-0.001041, -0.010002, 28.605594], [0.0, 0.0, 36.725419], [0.004443, -0.006421, 44.837694], [2.924966, 2.912143, 28.601802], [2.9195, 2.9195, 36.725419], [2.903682, 2.917431, 44.835255], [2.950866, 5.690797, 26.557956], [2.952037, 5.699519, 34.69628], [2.948008, 5.696085, 42.816888], [5.813871, 2.748151, 26.55585], [5.806463, 2.780019, 34.69628], [5.803959, 2.778059, 42.816771], [2.925781, -0.007441, 22.478952], [2.886744, 0.137092, 30.631103], [2.886963, 0.139481, 38.754557], [2.90022, 0.096328, 46.867191], [0.034145, 3.053865, 30.629887], [0.032537, 3.058981, 38.754557], [-0.00222, 3.033777, 46.912676]]}}, "run_times": ["r²SCAN relaxation of a strained layer in the DFT code, 4 runs (20 atoms): 48 to 127 s each on 16 vCPUs (AMD EPYC, Intel Xeon).", "r²SCAN bands and permittivity of a strained layer in the DFT code, 2 runs (20 atoms): 79 to 115 s each on 16 vCPUs (AMD EPYC).", "r²SCAN, HSE06, dielectric-dependent hybrid and spin–orbit levels of a strained layer in the DFT code, 2 runs (20 atoms): 147 to 246 s each on 16 vCPUs (AMD EPYC, Intel Xeon).", "r²SCAN relaxation of the superlattice (120 atoms): 423 s on 16 vCPUs (AMD EPYC)."]}